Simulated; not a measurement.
{"formula": "TiF3", "space_group": "R-3c", "property": "relaxed structure and ground state", "method": {"name": "r²SCAN+D3", "program": "dft", "in_general": "The crystal is relaxed with density functional theory in a plane-wave PAW code, using r²SCAN+D3, with spin. That is r²SCAN, a meta-GGA functional, with the D3(BJ) correction for dispersion forces. DFT starts from a learned potential's guess (PET-MAD or PET-OMat) where that lies near the starting structure, and from the starting structure too where the guess goes far. A few collinear magnetic orders are tried wherever a moment survives, and the relaxation keeps the starting symmetry unless such an order lowers it. All this is at 0 K, for perfectly ordered crystals, without zero-point energy, spin–orbit coupling or a Hubbard U. D3 adds an attraction between pairs of atoms, whose strength goes by their elements and their numbers of neighbours. It is used with Becke–Johnson damping and without its three-body term. D4 has one, but its pair terms differ too, since they depend on charges and have other fitted numbers. In the binding between layers, chains or molecules, that difference outweighed the triples in about half of 38 crystals that we compared. For some elements the pairs' strength can change abruptly with the number of neighbours, which put steps of up to 75 meV per atom in the energies of their measured crystals as we scaled the cells. Such steps turned up with Cr, Mn, Fe, Co, Ni, Ge, Mo, Tc, Ru, Pd, In, Sn, W, Re, Tl and Pb, though seldom with some of them."}, "values": {"volume_Å3_per_atom": 13.19, "density_g_per_cm3": 3.3, "formation_energy_eV_per_atom": -3.633, "band_gap_eV": 0.34, "least_direct_gap_eV": 0.45, "magnetic_order": "ferromagnetic", "net_spin_moment_μB_per_formula_unit": 1.0, "largest_atomic_spin_moment_μB": 0.72}, "structure": {"cell": {"a": 5.118, "c": 13.951}, "sites": [["Ti", "6b", 0, 0, 0], ["F", "18e", 0.3873, 0, 0.25]], "relaxed_in": "r²SCAN+D3", "starting_structure": "a measured one from the Crystallography Open Database", "before_relaxation": {"space_group": "R-3c", "cell": {"a": 5.434, "c": 13.642}, "sites": [["Ti", "6b", 0, 0, 0], ["F", "18e", 0.4397, 0, 0.25]]}}, "measured": ["Measured at an unlisted temperature: a = 5.434 Å and c = 13.642 Å (Hoppe and Becker, Zeitschrift für anorganische und allgemeine Chemie 568, 126, 1989; COD 1540115). The relaxed volume is 9.3% smaller. In the measured cell, the relaxed fractional coordinates put every atom within 0.29 Å of its measured place."], "notes_on_the_results": {"notes": ["Relaxed TiF₃: space group R-3c, 8 atoms in the primitive cell, 13.19 Å³ per atom, 3.30 g/cm³", "Neighbours: Ti has 6 F at 1.97 Å [TiF₆ octahedron]. F has 2 Ti at 1.97 Å (146° apart). The shortest Ti–Ti distance is 3.76 Å.", "DFT ends in this structure both from the starting structure and from a learned potential's guess.", "Formation energy: −3.633 eV per atom, from ω-Ti (space group P6/mmm; r²SCAN+D3 puts this form 22 meV per atom lower than hcp Ti) and F₂ molecules.", "Magnetism: ferromagnetic, with a net moment of 1.00 μB per formula unit (μ₀M = 0.221 T). The pairs that F bridges at over 140° are Ti–F–Ti at 3.76 Å (146°). The moments within atomic spheres, whose radii are about 0.4 of each atom's shortest bond and so grow with it, are Ti 0.72 μB.", "This is the lowest state found from 19 collinear starts. On one structure close to the final one, rougher runs with fewer k-points give the states these energies in meV per Ti, by the share of Ti–Ti pairs that are opposed: 1/6 at 3.76 Å and 1/3 at 5.51 Å, −72; 1/3 at 3.76 Å and 2/3 at 5.51 Å, −69; 1/3 at 3.76 Å and 1/3 at 5.51 Å, −63; 2/3 at 3.76 Å and 2/3 at 5.51 Å, −54; parallel, 0; all at 3.76 Å and none at 5.51 Å, +153. With each relaxed and with the full k-points, the best other state lies 2.2 meV per Ti higher. The list leaves out further states, from +88 up. In the list, the states at 0 and +153 are metals.", "Parallel spins gain 78 meV per Ti on leaving the crystal's symmetry, under which the electrons share a degenerate level's orbitals equally. That comes from filling some of those orbitals rather than others, together with the distortion, and mostly from the filling if the atoms hardly move.", "That distortion strains the crystal by up to 1.8% and shifts atoms by up to 0.02 Å, which is averaged out in the structure above. Before that averaging, Ti has 6 F (2 at 1.93, 2 at 1.97 and 2 at 1.99 Å).", "Band gap (r²SCAN+D3): 0.34 eV, indirect, from a point near k = (0.12, 0, 1.48) to Γ. Both edges belong to the majority spin. The least direct gap within one spin is 0.45 eV, at the zone-boundary point k = (0, 0.5, 1). Here k is in the reciprocal axes of the conventional cell."]}, "run_times": {"this_calculation": ["r²SCAN+D3 single point, 14 runs: from 4 s (8 atoms, 196 k-points, light settings) to 11 s (8 atoms, 98 k-points, spin-polarised, light settings) on 4 vCPUs, summing to 90 s.", "r²SCAN+D3 single point, 17 runs (spin-polarised): from 4 s (16 atoms, 108 k-points, light settings) to 1.8 min (32 atoms, 256 k-points) on 16 vCPUs, summing to 5.4 min.", "r²SCAN+D3 relaxation, with its SCF unconverged (8 atoms, 7×7×7 k-mesh, spin-polarised): 19 s on 16 vCPUs (AMD EPYC).", "r²SCAN+D3 relaxation, 3 runs (8 atoms, 7×7×7 k-mesh, spin-polarised): from 16 s (4 steps) to 6.8 min (19 steps) on 16 vCPUs, summing to 8.3 min.", "r²SCAN+D3 relaxation (8 atoms, 5×5×5 k-mesh, spin-polarised, 7 steps): 32 s on 4 vCPUs (AMD EPYC).", "r²SCAN+D3 single point, 3 runs (spin-polarised): from 10 s (16 atoms, 108 k-points, light settings) to 13 s (8 atoms, 6×6×6 k-mesh, light settings) on 4 vCPUs (AMD EPYC), summing to 36 s.", "r²SCAN+D3 relaxation, 9 runs (spin-polarised): from 9 s (8 atoms, 9×9×9 k-mesh, 5 steps) to 3.7 min (32 atoms, 100 k-points, 15 steps) on 16 vCPUs, summing to 7.3 min.", "r²SCAN+D3 single point with band energies, 3 runs (8 atoms, 392 k-points, spin-polarised): from 10 s (bands at 299 k-points) to 11 s (bands at 26 k-points) on 16 vCPUs, summing to 31 s.", "s-dftd3, D3 dispersion energies at several volumes (8 atoms): 1 s on 4 vCPUs (AMD EPYC).", "Together these used 6.0 vCPU-hours."]}}